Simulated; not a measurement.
{"formula": "CuHg2AlS4", "space_group": "I-4", "property": "point defect", "of": {"defect": "Sm on Hg's site", "site": ["Hg", "2c", 0, 0.5, 0.25]}, "method": {"name": "HSE06 supercell at one k-point, with the atoms held where r²SCAN left them after a search in PBEsol, and corrected for its size, with the 4f electrons of Sm held in the core, as many as Sm³⁺ has", "program": "VASP 6.6.1, with our DFT code for the band gap and the permittivities, and pydefect 0.10.1 for the correction", "known_error": "This sort of defect wasn't checked systematically, but donors' levels deeper than 0.1 eV were 0.3 eV from measured ones on average, and anion vacancies' 0.5 eV; any level at which the 4f shell of Sm gains or loses an electron is missing, and so is any charge that needs one."}, "notes": ["Only the nearest neighbours are listed, so longer bonds may be left out.", "A shallow level's depth isn't the hybrid's own, since the model takes its mass and permittivity from the study in r²SCAN.", "The remaining notes are on the crystal's structure and ground state.", "r²SCAN puts Cu's and Ag's filled d levels too high, so such a compound's gap is typically 0.6 to 1.1 eV too narrow, and can close."], "caution": "Some of these results are doubtful; see the notes after them.", "values": {"host_band_gap_eV": 1.33, "stable_charges": [1, 0], "transition_levels": [{"charges": "+1/0", "above_valence_band_eV": 1.33, "below_conduction_band_eV": 0.0, "kind": "shallow donor"}]}, "structure": {"cell": {"a": 5.648, "c": 10.938}, "sites": [["Cu", "2a", 0, 0, 0], ["Hg", "2b", 0, 0, 0.5], ["Hg", "2c", 0, 0.5, 0.25], ["Al", "2d", 0, 0.5, 0.75], ["S", "8g", 0.2057, 0.2531, 0.8745]], "relaxed_in": "r²SCAN", "starting_structure": "a calculated one from the Alexandria database"}, "ground_state": {"method": "r²SCAN", "program": "our DFT code", "energy_above_hull_meV_per_atom": 16, "magnetic_order": "none"}, "notes_on_the_results": {"notes": ["Charges from +1 to −1 were calculated, in a supercell of 48 atoms whose images lie 10.5 Å apart. There, at one mean-value k-point, away from Γ, VASP relaxed twelve defect structures with PBEsol, and then, with r²SCAN, the best at each charge that the defect held. A relaxation stops, often at its first step in the second functional, once it is predicted to gain under 4 meV more in the first or 8 meV in the second, and that gain is counted. One that runs out of steps may have up to 50 meV left. The size correction (after Kumagai and Oba) uses a static permittivity of 14.1 to 19.0 by axis, from our DFT code's perturbation theory with r²SCAN. That functional gives this crystal a direct gap of only 0.50 eV, so the permittivity is a rough one, from a coarse k-mesh that avoids the points of high symmetry. Of two sites it is on the one that is lowest at a charge of +1, by 0.13 eV in PBEsol. Its other charges were started only there, and on another site its levels may differ.", "VASP then ran HSE06 on two of the defect's structures and on the perfect cell, with the atoms held. Those are the states that were stable in r²SCAN or might become so, and the hybrid hasn't tested any other charge. The valence-band top is the perfect cell's highest level, moved by r²SCAN's step from its k-point to the true top, and the gap of 1.3 eV is HSE06's by our DFT code. These values leave out spin–orbit coupling, which narrows the ground state's gap by 0.03 eV.", "As the Fermi level rises through the gap, the defect's charge goes from +1 to 0. (+1/0) is shallow: no deeper state of its electron was found, and a hydrogen-like model with a calculated band mass of 0.14 free-electron masses binds it by under 0.01 eV. No negative state was found to be stable in the gap.", "Counting from the valence-band top, the study from r²SCAN's energies, in the same gap, has (+1/0) shallow, under 0.01 eV from the conduction-band bottom by a hydrogen-like model.", "At a charge of +1, it has 4 S at 2.68 Å, where Hg had 4 S at 2.58 Å.", "In HSE06 some of the charge is in a band at a charge of 0, so that state is left out.", "The 4f electrons of Sm are held in the core, so any band edge, level or trapping that they would bring is left out. At a charge of −1 the extra electrons spread widely from each of the search's usual starting structures that settled in PBEsol, whose conduction band lies too low. So four distorted starting structures were relaxed again at a k-point where that band lies 0.50 eV higher. The lowest structure that kept those electrons localised was relaxed in r²SCAN at the usual k-point, and kept them there too.", "These further numbers aren't settled. A state at a charge of 0 isn't counted, since some of the charge is in a band. If it is counted, then by HSE06's own states, at +1 and 0, (+1/0) lies 0.78 eV inside the conduction band. The energy of so spread an electron depends on the cell. At its one k-point, the perfect crystal's lowest empty level lies 1.00 eV above the conduction-band bottom, and the electron gains up to 0.12 eV by exchange with itself."]}, "run_times": {"this_property": ["Our DFT code, r²SCAN single point (8 atoms, 4×4×4 k-mesh): 11 s on 4 vCPUs (Intel Xeon Platinum 8259CL).", "Our DFT code, HSE06 single point with band energies (8 atoms, 5×5×5 k-mesh, bands at 1 k-point): 36 s on 16 vCPUs (AMD EPYC).", "Our DFT code, r²SCAN single point with band energies (8 atoms, 5×5×5 k-mesh, bands at 4 k-points): 7 s on 4 vCPUs (Intel Xeon).", "Our DFT code, r²SCAN DFPT permittivity and Born charges with their ground state (8 atoms, 4×4×4 k-mesh): 10 min on 4 vCPUs (Intel Xeon Platinum 8259CL).", "Our DFT code, r²SCAN DFPT Γ-point phonons with their ground state (8 atoms, 4×4×4 k-mesh): 30 min on 4 vCPUs (Intel Xeon Platinum 8259CL).", "pydefect, finite-size charge corrections, 14 runs: 2 to 4 s each on 4 vCPUs, summing to 45 s.", "Its runs, timed or not, include those on the perfect crystal, and the semilocal search for the defect's structures."]}}